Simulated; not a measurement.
{"formula": "Ga2MoO4(SeO3)2", "space_group": "Pnma", "property": "orbital make-up of the electronic states", "method": {"name": "r²SCAN, with Löwdin's projections of the states", "program": "our DFT code", "known_error": "In our tests on 61 crystals, our DFT code and VASP agreed within 0.05 eV on a centre and 1 point on a share nine times in ten, but another choice of orbitals often changes a share by 10 to 60% of itself, and typically moves a centre by 0.1 eV, or by 0.3 for an early metal's d and 0.7 for a metal's p."}, "notes": ["Our DFT code projects the states on free atoms' orbitals, made orthogonal by Löwdin's method, and our own script averages over energy, so counts and shares are approximate.", "A shell's centre is the mean energy of the middle 80% of its filled states, over all its element's atoms, and its marks are the means around their 10% and 90% points. Its count includes its share of the bonds, so a formally empty shell has one too.", "What a shell has below the lowest energy that is counted, as in the 2s bands of N, O and F, is left out, so its count can be short.", "Energies are from the valence-band top, and states are counted down to −12 eV, or −17 for Ga 4s. A shell may have gaps between its marks, so its centre is a mean and needn't be a level. Weight in a distant band can pull a mark far out, and the centre too.", "The shares of the highest filled and the lowest empty state are means over any states that are degenerate with them. Those within 0.3 eV can differ, since a flatter band nearby can outweigh that state.", "The rest of the states lies in shells that aren't named, such as most elements' outer s, or in no orbital, as between the atoms. Most metals' empty p shells aren't projected on, so their neighbours' counts and shares take in part of that weight.", "These states are calculated without spin–orbit coupling, which would split Se 4p.", "The remaining notes are on the crystal's structure and ground state.", "In a wide-gap oxide of Ti, V, Nb, Ta, Mo or W, the gap in r²SCAN is typically 0 to 15% below the measured edge of absorption, by our tests."], "values": {"filled_shells": {"Ga 4s": {"electrons_per_atom": 0.5, "centre_eV": -6.12, "lower_mark_eV": -9.1, "upper_mark_eV": -2.9}, "Ga 4p": {"electrons_per_atom": 0.8, "centre_eV": -4.24, "lower_mark_eV": -7.6, "upper_mark_eV": -1.6}, "Mo 4d": {"electrons_per_atom": 3.4, "centre_eV": -3.57, "lower_mark_eV": -5.2, "upper_mark_eV": -2.2}, "Se 4p": {"electrons_per_atom": 2.1, "centre_eV": -4.64, "lower_mark_eV": -6.8, "upper_mark_eV": -1.1}, "O 2p": {"electrons_per_atom": 4.8, "centre_eV": -2.47, "lower_mark_eV": -5.9, "upper_mark_eV": -0.5}}, "shares_within_0.3_eV_of_the_valence_band_top_percent": {"O 2p": 83, "Se 4p": 7, "Ga 4p": 1, "the rest": 9}, "shares_within_0.3_eV_of_the_conduction_band_bottom_percent": {"Mo 4d": 52, "O 2p": 33, "Se 4p": 5, "Ga 4s": 4, "Ga 4p": 1, "the rest": 5}, "shares_of_the_highest_filled_state_percent": {"O 2p": 76, "Se 4p": 10, "Ga 4p": 1, "the rest": 12}, "shares_of_the_lowest_empty_state_percent": {"Mo 4d": 51, "O 2p": 32, "Ga 4s": 7, "Se 4p": 6, "the rest": 4}}, "structure": {"cell": {"a": 8.802, "b": 6.034, "c": 15.056}, "sites": [["Ga", "8d", 0.0025, 0.0061, 0.1478], ["Mo", "4c", 0.333, 0.25, 0.1634], ["Se", "4c", 0.2723, 0.25, 0.4931], ["Se", "4c", 0.3109, 0.25, 0.8076], ["O", "4c", 0.1101, 0.25, 0.7991], ["O", "4c", 0.1314, 0.25, 0.1101], ["O", "4c", 0.4051, 0.25, 0.5813], ["O", "4c", 0.4094, 0.25, 0.28], ["O", "8d", 0.0838, 0.5268, 0.6147], ["O", "8d", 0.1619, 0.5285, 0.9364], ["O", "8d", 0.161, 0.5285, 0.2395]], "relaxed_in": "r²SCAN", "starting_structure": "a measured one from the Crystallography Open Database"}, "ground_state": {"method": "r²SCAN", "program": "our DFT code", "energy_above_hull_meV_per_atom": 0, "magnetic_order": "none"}, "run_times": {"this_property": ["Our DFT code, r²SCAN single point with density of states (60 atoms, 36 k-points, 252-point k-mesh for the density of states): 2.6 min on 16 vCPUs (AMD EPYC)."]}}